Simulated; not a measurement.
{"formula": "Ca2PdGa3", "space_group": "Fmmm", "property": "electric field gradients and quadrupole couplings", "method": {"name": "r²SCAN", "program": "our DFT code", "known_error": "In our tests on 74 crystals, 83 quadrupole couplings of various elements lay typically 10% from the measured ones, and within 25% four times in five, though small ones can be far off."}, "notes": ["The gradients are for atoms at rest. Vzz is the tensor's principal value of largest size. A coupling is the size of eQVzz/h, for the isotope's tabulated quadrupole moment Q (Stone, IAEA, INDC(NDS)-0833, 2021). A site's number counts its element's sites in the structure's order.", "The gradient at Pd is what is left of large parts that cancel. In our repeats of gradients over 0.3 × 10²¹ V/m² that passed our other checks, our DFT code's and VASP's sizes differed by over a quarter at 3 of 36 sites of Pd and 12 of 55 of Pt."], "caution": "Some of these results are doubtful; see the notes after them.", "structure": {"cell": {"a": 7.269, "b": 8.979, "c": 15.522}, "sites": [["Ca", "8f", 0.25, 0.25, 0.25], ["Ca", "8g", 0.2475, 0, 0], ["Pd", "8i", 0, 0, 0.1666], ["Ga", "8i", 0, 0, 0.3302], ["Ga", "16m", 0, 0.2459, 0.0847]], "relaxed_in": "r²SCAN", "starting_structure": "a calculated one from the Alexandria database"}, "values": {"sites": {"Ca1": {"Vzz_1e21_V_per_m2": 0.77, "asymmetry": 0.55, "isotope": "43Ca", "quadrupole_coupling_size_MHz": 0.761, "highest_NQR_line_MHz": 0.158}, "Ca2": {"Vzz_1e21_V_per_m2": 0.72, "asymmetry": 0.82, "isotope": "43Ca", "quadrupole_coupling_size_MHz": 0.711, "highest_NQR_line_MHz": 0.142}, "Pd": {"Vzz_1e21_V_per_m2": 12.3, "asymmetry": 0.0, "isotope": "105Pd", "quadrupole_coupling_size_MHz": 196, "highest_NQR_line_MHz": 58.7}, "Ga1": {"Vzz_1e21_V_per_m2": 14.0, "asymmetry": 0.42, "Vzz_axis": "along a", "isotope": "69Ga", "quadrupole_coupling_size_MHz": 57.9, "highest_NQR_line_MHz": 29.8}, "Ga2": {"Vzz_1e21_V_per_m2": 10.8, "asymmetry": 0.52, "Vzz_axis": "along a", "isotope": "69Ga", "quadrupole_coupling_size_MHz": 44.8, "highest_NQR_line_MHz": 23.4}}}, "ground_state": {"method": "r²SCAN", "program": "our DFT code", "energy_above_hull_meV_per_atom": 56, "magnetic_order": "none"}, "notes_on_the_results": {"notes": ["By Löwdin's projections, Ga1's p orbital along the axis of Vzz holds 0.61 electrons, and the two across it 0.84 each on average; Ga2's p orbital along the axis of Vzz holds 0.64 electrons, and the two across it 0.83 each on average. These counts move charge from anions to cations, so they compare only between sites with like neighbours, and to about 0.03 electron. In our tests such counts followed large changes of a gradient, but not always those of about 10%.", "At Ca1, Ca2 and Pd, a coarser mesh of k-points may change the gradient by up to a quarter, or by 0.04 × 10²¹ V/m² where it is small.", "Where the asymmetry is near 1, Vzz's sign and axis say little.", "The remaining notes are on the crystal's structure and ground state.", "The crystal lies 56 meV per atom above another structure of this formula, one from Alexandria in space group Cm."]}, "run_times": {"this_property": ["Our DFT code, r²SCAN single point with electric field gradients, 2 runs (12 atoms): 14 s (384 k-points) and 32 s (720 k-points) on 16 vCPUs (Intel Xeon).", "Our DFT code, r²SCAN single point (12 atoms, 384 k-points): 23 s on 16 vCPUs (Intel Xeon).", "Together these used 18 vCPU-minutes."]}}